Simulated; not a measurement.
{"formula": "PdSO4", "space_group": "C2/c", "property": "surface energy and band edges", "of": {"face": "(1 1 -1)", "termination": "O, with SO at 1.30 Å beneath it as cut"}, "method": {"name": "r²SCAN on a slab, with HSE06 for the band edges that are marked so", "program": "dft", "known_error": "In our tests on ten faces, ionisation energies were on average 0.4 eV off in HSE06 and 0.8 in r²SCAN, and up to 1.1 and 1.7 too low (MgO), and seven faces' affinities 0.3 and 0.4 eV off on average, and up to 0.9 and 1.2; the surface energy is untested."}, "notes": ["The band edges are the crystal's own, and leave out the face's states in the gap.", "The cut isn't flat, but goes round some atoms.", "The cut breaks 4.9 Pd–O (2.03 Å) bonds per nm², for the two new faces together.", "The slab is bare and stoichiometric. A learned potential (PET-OMat) chose its cut and starting positions, from which r²SCAN relaxed it, with its middle held. A reconstruction may have been missed.", "The remaining notes are on the crystal's structure and ground state.", "In our tests on compounds of Rh, Ir, Pd, Pt or Au with oxygen or a halogen, the gap in r²SCAN was typically 30 to 50% narrower than HSE06's, which may itself be too wide."], "caution": "Some of these results are doubtful; see the notes after them.", "structure": {"cell": {"a": 7.471, "b": 6.02, "c": 7.691, "beta": 99.67}, "sites": [["Pd", "4c", 0.25, 0.25, 0], ["S", "4e", 0, 0.0779, 0.25], ["O", "8f", 0.0135, 0.2173, 0.0932], ["O", "8f", 0.1682, 0.0577, 0.7856]], "relaxed_in": "r²SCAN", "starting_structure": "a calculated one from the Materials Project", "slab": {"atoms": 60, "thickness_A": 20.9, "surface_cell": {"a": 4.8, "b": 8.52, "gamma": 90.1}}}, "values": {"surface_energy_J_per_m2": 0.56, "ionisation_energy_eV": 7.32, "electron_affinity_eV": 5.86, "ionisation_energy_hse06_eV": 8.43, "electron_affinity_hse06_eV": 5.28, "gap_at_face_eV": 1.35, "empty_surface_states_below_conduction_bottom_eV": 0.11, "tensile_surface_stress_averaged_over_directions_N_per_m": -0.4, "outer_atoms_move_out_from_slab_middle_A": {"O": -0.64}}, "ground_state": {"method": "r²SCAN", "program": "dft", "energy_above_hull_meV_per_atom": 9, "magnetic_order": "none"}, "notes_on_the_results": {"notes": ["Relaxing moves O atoms by up to 1.0 Å, so the values are of a face that has rearranged, and may no longer end as it was cut.", "The remaining notes are on the crystal's structure and ground state.", "The crystal lies 9 meV per atom above another structure of this formula, one from OQMD in space group P4_2/m."]}, "run_times": {"this_property": ["The learned potential PET-OMat, first guess at the structure, which DFT may not use (12 atoms): 7 s on 4 vCPUs (AMD EPYC).", "The learned potential PET-OMat, screening and relaxations of candidate slabs, 3 runs (at most 128 atoms): from 92 s (1 face) to 12 min (15 faces) on 16 vCPUs (AMD EPYC), summing to 16 min.", "r²SCAN relaxation in a fixed cell, 6 runs (cell with vacuum): from 31 s (36 atoms, 8 k-points, 6 steps) to 2.2 min (120 atoms, 9 k-points, 9 steps) on 16 vCPUs (AMD EPYC), summing to 5.8 min.", "r²SCAN single point, 10 runs: from 10 s (24 atoms, 90 k-points) to 72 s (120 atoms, 12 k-points, cell with vacuum) on 16 vCPUs (AMD EPYC), summing to 4.3 min.", "r²SCAN single point, 2 runs: 8 s (12 atoms, 90 k-points) and 27 s (36 atoms, 6 k-points, cell with vacuum) on 4 vCPUs (AMD EPYC).", "r²SCAN single point with band energies, 3 runs (cell with vacuum): from 53 s (60 atoms, 15 k-points, bands at 29 k-points) to 1.9 min (120 atoms, 12 k-points, bands at 17 k-points) on 16 vCPUs (AMD EPYC), summing to 3.9 min.", "r²SCAN single point with band energies, 2 runs (12 atoms, bands at 1 k-point): 8 s (48 k-points) and 10 s (108 k-points) on 4 vCPUs (AMD EPYC).", "HSE06 single point (12 atoms, 108 k-points): 21 s on 16 vCPUs (AMD EPYC).", "HSE06 single point, unfinished (72 atoms, 6 k-points, cell with vacuum): 5.0 h on 16 vCPUs (AMD EPYC).", "HSE06 single point, 2 runs (cell with vacuum): 6.8 min (36 atoms, 6 k-points) and 32 min (48 atoms, 8 k-points) on 16 vCPUs (AMD EPYC).", "Together these used 98 vCPU-hours.", "These runs were for 3 cuts of its faces together."]}}